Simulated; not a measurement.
{"material": "amorphous B₅₅C₃₃N₁₂ at 3.109 g/cm³", "nominal_atomic_percent": {"B": 55.0, "C": 33.0, "N": 12.0}, "how_its_cells_were_made": "Learned potentials (NEPs) cooled 6 melts of about 100 atoms (starting temperature 3900 to 4600 K) at 9.7 to 150 K/ps, at the stated density. Of several coolings of each, the amorphous one of lowest energy was annealed by the learned potential PET-MAD. The amorphous ones were 6 from NEP89. VASP, in r²SCAN+rVV10 without spin, then relaxed each glass's atoms at 0 K. Springs hindered gas molecules from forming while it was hot. The density is an input. So fast a quench leaves far more dangling bonds than a real film has, and the composition may really crystallise or unmix.", "cell": "Number 3 of 6. One cell's values scatter about the glass's.", "atoms_in_the_cell": {"B": 54, "C": 32, "N": 12}, "structure": {"method": "A learned potential's quench, last relaxed in r²SCAN+rVV10 by our DFT code.", "cubic_cell_side_angstrom": 8.466, "positions_angstrom": {"B": [[1.52, 3.13, 0.22], [4.8, 2.85, 1.03], [1.46, 4.16, 3.78], [2.65, 7.6, 6.2], [8.35, 1.36, 0.04], [1.39, 5.34, 7.11], [8.29, 7.84, 4.66], [0.33, 0.91, 1.65], [2.77, 5.13, 0.21], [2.21, 2.94, 4.68], [5.49, 8.42, 0.77], [3.86, 7.7, 1.34], [0.77, 5.46, 2.81], [6.53, 0.45, 7.03], [0.61, 7.85, 2.67], [4.33, 0.8, 1.86], [6.49, 4.02, 4.86], [0.39, 7.66, 7.12], [5.37, 2.67, 4.62], [8.42, 3.64, 0.16], [8.38, 3.42, 3.32], [6.77, 6.57, 6.0], [4.74, 8.03, 6.66], [7.62, 8.33, 0.81], [3.77, 1.29, 8.0], [6.46, 5.56, 1.89], [3.88, 1.89, 5.59], [7.18, 2.53, 6.7], [2.34, 3.22, 7.14], [6.83, 1.56, 2.96], [1.06, 1.19, 3.28], [8.1, 5.32, 7.95], [3.74, 2.51, 4.0], [4.84, 3.1, 7.19], [2.52, 2.4, 1.47], [7.34, 5.97, 3.53], [3.77, 8.36, 4.21], [0.4, 0.88, 4.88], [5.07, 5.97, 4.25], [6.7, 6.11, 0.28], [2.58, 6.2, 4.31], [7.57, 4.72, 1.03], [1.33, 8.27, 4.16], [4.29, 4.69, 0.99], [6.35, 7.8, 2.76], [0.31, 5.71, 5.53], [3.22, 4.14, 3.96], [5.37, 4.76, 7.02], [5.54, 0.15, 4.79], [5.25, 3.6, 3.1], [3.58, 6.62, 0.02], [6.63, 3.31, 0.68], [7.41, 1.69, 5.18], [4.24, 6.47, 2.59]], "C": [[8.3, 1.97, 2.71], [5.97, 2.58, 1.97], [1.73, 0.17, 6.87], [5.06, 5.07, 2.35], [2.63, 7.84, 0.56], [1.39, 2.64, 6.02], [2.63, 4.08, 1.31], [0.12, 4.65, 6.54], [2.73, 6.16, 2.74], [5.04, 7.45, 3.64], [5.23, 3.86, 8.45], [2.48, 4.67, 2.63], [6.53, 7.3, 1.26], [5.16, 0.51, 7.83], [2.76, 4.71, 7.18], [3.75, 6.79, 6.94], [2.45, 1.81, 2.94], [6.5, 5.56, 4.73], [3.59, 1.01, 3.16], [5.92, 1.02, 1.87], [1.44, 6.64, 2.1], [1.75, 6.67, 0.64], [0.02, 3.31, 6.0], [5.86, 3.29, 6.13], [1.41, 1.48, 0.49], [7.85, 4.85, 2.56], [6.49, 5.81, 7.33], [0.81, 6.45, 8.01], [2.34, 0.54, 8.17], [3.92, 5.34, 6.42], [1.27, 1.21, 6.02], [3.77, 5.32, 4.89]], "N": [[6.12, 7.91, 5.95], [7.81, 0.13, 7.81], [7.67, 7.45, 3.4], [7.78, 3.21, 4.7], [1.13, 5.51, 4.36], [6.22, 1.42, 4.33], [8.26, 7.03, 5.86], [2.53, 7.61, 4.73], [3.8, 1.86, 0.93], [3.62, 2.39, 6.95], [7.5, 2.53, 8.17], [4.24, 0.53, 5.52]]}}, "density": {"method": "It's an input.", "g_per_cm3": 3.11}, "pressure": {"method": "The static pressure at that density, in r²SCAN+rVV10 by our DFT code.", "known_error": "It was within 1.5 GPa of VASP's in 19 films. It depends on the quench, and isn't a prediction of a deposited film's stress.", "caution": "Some of these results are doubtful; see the notes after them.", "gpa": 28.9, "notes_on_the_results": {"caution": ["At this density the quenched network is strongly compressed, so the values below aren't those of a film that is free of stress."]}}, "thermal_conductivity": {"method": "Calculated by the harmonic theory of Allen and Feldman, in r²SCAN+rVV10 without spin, by our plane-wave PAW DFT code. That relaxed the cell's atoms again at its volume, to 0.003 eV/Å, and found its force constants by perturbation theory, at 500 eV and the k-point (¼, ¼, ¼). They were interpolated to 4×4×4 wavevectors. The long-ranged forces of the Born charges are left out in this cell, where the filled and empty levels at that k-point, which may be a defect's, lie within 0.5 eV, and the levels there are smeared by 0.05 eV. A mode's diffusivity sums its couplings to the others by the heat flux, and we gave that sum's delta function a Gaussian's standard deviation of 2.6 meV, which is four spacings of the lower half of the modes. The modes have Bose–Einstein statistics, and the structure is frozen at every temperature. Anharmonicity, the long free paths of sound waves, any electrons' heat and a film's interfaces are left out.", "known_error": "It failed its check, and can read far too low. For 17 films of silicon nitride, silicon and carbon at room temperature, it gave a median 0.7 of the measured value, and 0.4 to 1.0 for eight in ten. It told them apart no better than one constant does. Hydrogenated silicon came out at a third of the measured value, and a bulk diamond-like carbon at under a tenth. Three carbon films read 0.8 to 1.5 at room temperature, and 0.4 to 0.9 at 100 K.", "cautions": ["Some of these results are doubtful; see the notes after them."], "at_300_k_w_per_m_k": 2.13, "along_x_y_and_z_at_300_k_w_per_m_k": [2.08, 2.06, 2.24], "by_temperature_w_per_m_k": {"100 K": 0.464, "150 K": 0.922, "200 K": 1.38, "250 K": 1.79, "300 K": 2.13, "400 K": 2.61, "500 K": 2.92, "600 K": 3.12}, "notes_on_the_results": {"cautions": ["In this cell, halving or doubling the Gaussian changes the value at 300 K by 11%.", "In this cell, halving or doubling the Gaussian changes the value at 100 K by 34%."]}}, "run_times": ["r²SCAN+rVV10 relaxation, perturbation theory and Allen–Feldman sums in our DFT code (98 atoms): 238 s on 16 vCPUs (AMD EPYC)."]}